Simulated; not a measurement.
{"formula": "RbCu2VS4", "space_group": "Ama2", "property": "point defect", "of": {"defect": "Mg on Cu's site", "site": ["Cu", "4a", 0, 0, 0.2629]}, "method": {"name": "DD-RSH-CAM supercell at one k-point, with the atoms held where r²SCAN left them after a search in PBEsol, and corrected for its size", "program": "VASP 6.6.1, with our DFT code for the band gap and the permittivities, and pydefect 0.10.1 for the correction", "known_error": "Seventeen donors' levels were 0.19 eV from measured ones on average, but the six deeper than 0.1 eV were 0.4 off and the worst 1.7."}, "notes": ["Charges from +1 to −1 were calculated, in a supercell of 64 atoms whose images lie 12.1 Å apart. There, at one mean-value k-point, away from Γ, VASP relaxed eleven defect structures with PBEsol, and then, with r²SCAN, the best at each charge that the defect held. A relaxation stops, often at its first step in the second functional, once it is predicted to gain under 4 meV more in the first or 8 meV in the second, and that gain is counted. One that runs out of steps may have up to 50 meV left. The size correction (after Kumagai and Oba) uses a static permittivity of 7.5 to 8.7 by axis. Of two sites it is on the one that is lowest at a charge of +1, by 0.05 eV in PBEsol. Its other charges were started only there, and on another site its levels may differ.", "Only the nearest neighbours are listed, so longer bonds may be left out.", "The remaining notes are on the crystal's structure and ground state.", "r²SCAN puts Cu's and Ag's filled d levels too high, so such a compound's gap is typically 0.6 to 1.1 eV too narrow, and can close."], "caution": "Some of these results are doubtful; see the notes after them.", "structure": {"cell": {"a": 7.404, "b": 18.397, "c": 5.391}, "sites": [["Rb", "4b", 0.25, 0.1826, 0], ["Cu", "4a", 0, 0, 0.2629], ["Cu", "4b", 0.25, 0.396, 0.2464], ["V", "4b", 0.25, 0.3934, 0.7468], ["S", "4b", 0.25, 0.2991, 0.5096], ["S", "4b", 0.25, 0.4927, 0.5137], ["S", "8c", 0.0095, 0.3942, 0.9814]], "relaxed_in": "r²SCAN", "starting_structure": "a measured one from the Crystallography Open Database"}, "values": {"host_band_gap_eV": 3.07, "stable_charges": [1, 0], "transition_levels": [{"charges": "+1/0", "above_valence_band_eV": 0.61, "below_conduction_band_eV": 2.45}]}, "ground_state": {"method": "r²SCAN", "program": "our DFT code", "energy_above_hull_meV_per_atom": 0, "magnetic_order": "none"}, "notes_on_the_results": {"notes": ["VASP then ran DD-RSH-CAM on three of the defect's structures and on the perfect cell, with the atoms held. Those are the states that were stable in r²SCAN or might become so, and the hybrid hasn't tested any other charge. The valence-band top is the perfect cell's highest level, moved by r²SCAN's step from its k-point to the true top, and the gap of 3.1 eV is DD-RSH-CAM's by our DFT code. DD-RSH-CAM's share of exact exchange falls from 100% at short range to 18% at long range, which is the inverse of the crystal's electronic permittivity, and is half way between at 0.4 Å. Where a band edge is made of d levels whose shell isn't full, DD-RSH-CAM's gap can be far too wide: by 1 to 3 eV in the monoxides from MnO to NiO (Liu et al., 2020, J. Phys.: Condens. Matter 32, 015502). In our tests it is 0.7 eV too wide in TiO₂, whose shell is empty, and in LiCoO₂, whose cobalt has no moment, it is 6.5 eV where HSE06 gives 4.2. In our tests DD-RSH-CAM gives Cu₂O its measured gap, but makes those of CuCl, CuBr and CuI 0.5 to 0.8 eV too wide.", "As the Fermi level rises through the gap, the defect's charge goes from +1 to 0. (+1/0) lies 0.61 eV above the valence-band top and 2.45 eV below the conduction-band bottom. No negative state was found to be stable in the gap (though the crossing (0/−1) lies only 0.15 eV inside the conduction band).", "Counting from the valence-band top, the study from r²SCAN's energies, in HSE06's gap of 2.1 eV, has (+1/0) at 1.03 eV. That puts (+1/0) 1.12 eV below HSE06's conduction-band bottom.", "At a charge of +1, it has 4 S at 2.40 to 2.46 Å, where Cu had 4 S at 2.28 Å and 2 V at 2.70 Å (of which 2 V are now 2.95 Å away), and lies 0.3 Å off the site. At a charge of 0, with one unpaired electron and 83% of the atoms' spin on one V, it has 4 S at 2.39 to 2.45 Å, where Cu had 4 S at 2.28 Å and 2 V at 2.70 Å (of which 2 V are now 2.99 Å away), and lies 0.3 Å off the site.", "At a charge of −1, DD-RSH-CAM leaves a force of 2.4 eV/Å, net of any in the perfect cell, on an atom of a localised state that misses being stable by 0.15 eV, so that state might gain up to some tenths of an eV by relaxing."]}, "run_times": {"this_property": ["Our DFT code, r²SCAN DFPT permittivity and Born charges with their ground state (16 atoms, 72 k-points, further k-points of its own for the field's response): 27 s on 16 vCPUs (AMD EPYC).", "Our DFT code, RPA@r²SCAN dielectric matrix at one q-point with its ground state (16 atoms, 4 k-points, 1,532 empty bands, 150 eV screening cutoff): 48 s on 16 vCPUs (AMD EPYC).", "Our DFT code, DD-RSH-CAM single point (16 atoms, 48 k-points): 3.6 min on 16 vCPUs (Intel Xeon).", "Our DFT code, DD-RSH-CAM's screened stand-in single point with band energies (16 atoms, 48 k-points, bands at 1 k-point): 5.9 min on 16 vCPUs (Intel Xeon).", "Our DFT code, r²SCAN single point (16 atoms, 36 k-points): 36 s on 4 vCPUs (Intel Xeon Platinum 8259CL).", "Our DFT code, HSE06 single point with band energies (16 atoms, 48 k-points, bands at 1 k-point): 4.1 min on 16 vCPUs (AMD EPYC).", "Our DFT code, r²SCAN single point with band energies (16 atoms, 48 k-points, bands at 4 k-points): 18 s on 4 vCPUs (AMD EPYC).", "Our DFT code, r²SCAN DFPT Γ-point phonons, permittivity and Born charges with their ground state (16 atoms, 72 k-points, further k-points of its own for the field's response): 4.0 min on 4 vCPUs (AMD EPYC 9R45).", "pydefect, finite-size charge corrections, 13 runs: 2 to 3 s each on 4 vCPUs (AMD EPYC), summing to 28 s.", "Its runs, timed or not, include those on the perfect crystal, and the semilocal search for the defect's structures."]}}